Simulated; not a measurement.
{"formula": "Mg3Au4Zn7", "space_group": "C2/m", "property": "electric field gradients and quadrupole couplings", "method": {"name": "r²SCAN", "program": "dft", "known_error": "These runs use's own PAW data, which differ from the ground state's."}, "notes": ["The gradients are for atoms at rest. Vzz is the tensor's principal value of largest size. A coupling is the size of eQVzz/h, for the isotope's tabulated quadrupole moment Q (Stone, IAEA, INDC(NDS)-0833, 2021). A site's number counts its element's sites in the structure's order.", "Spin–orbit coupling is left out, which can move the gradients at and beside Au. In our tests it moved some heavy elements' by next to nothing, and Bi's in Bi₂Se₃ by over half."], "caution": "Some of these results are doubtful; see the notes after them.", "structure": {"cell": {"a": 13.242, "b": 4.189, "c": 10.407, "beta": 127.46}, "sites": [["Mg", "2a", 0, 0, 0], ["Mg", "4i", 0.2916, 0, 0.244], ["Au", "4i", 0.0809, 0, 0.8031], ["Au", "4i", 0.3517, 0, 0.767], ["Zn", "2c", 0, 0, 0.5], ["Zn", "4i", 0.1828, 0, 0.4206], ["Zn", "4i", 0.3391, 0, 0.006], ["Zn", "4i", 0.449, 0, 0.6015]], "relaxed_in": "r²SCAN", "starting_structure": "a calculated one from the Alexandria database"}, "values": {"sites": {"Mg1": {"Vzz_1e21_V_per_m2": -0.23, "asymmetry": 0.53, "isotope": "25Mg", "quadrupole_coupling_size_MHz": 1.12, "highest_NQR_line_MHz": 0.319}, "Mg2": {"Vzz_1e21_V_per_m2": 1.36, "asymmetry": 0.6, "isotope": "25Mg", "quadrupole_coupling_size_MHz": 6.52, "highest_NQR_line_MHz": 1.84}, "Au1": {"Vzz_1e21_V_per_m2": 18.2, "asymmetry": 0.34, "Vzz_axis": "at 84° to its shortest bond (to Zn)", "isotope": "197Au", "quadrupole_coupling_size_MHz": 241, "highest_NQR_line_MHz": 123}, "Au2": {"Vzz_1e21_V_per_m2": 21.4, "asymmetry": 0.81, "Vzz_axis": "at 83° to its shortest bond (to Zn)", "isotope": "197Au", "quadrupole_coupling_size_MHz": 283, "highest_NQR_line_MHz": 156}, "Zn1": {"Vzz_1e21_V_per_m2": 8.53, "asymmetry": 0.41, "isotope": "67Zn", "quadrupole_coupling_size_MHz": 25.1, "highest_NQR_line_MHz": 7.32}, "Zn2": {"Vzz_1e21_V_per_m2": 2.85, "asymmetry": 0.71, "isotope": "67Zn", "quadrupole_coupling_size_MHz": 8.4, "highest_NQR_line_MHz": 2.33}, "Zn3": {"Vzz_1e21_V_per_m2": 3.31, "asymmetry": 0.88, "isotope": "67Zn", "quadrupole_coupling_size_MHz": 9.75, "highest_NQR_line_MHz": 2.63}, "Zn4": {"Vzz_1e21_V_per_m2": -2.55, "asymmetry": 1.0, "isotope": "67Zn", "quadrupole_coupling_size_MHz": 7.51, "highest_NQR_line_MHz": 1.99}}}, "ground_state": {"method": "r²SCAN", "program": "dft", "energy_above_hull_meV_per_atom": 24, "magnetic_order": "none"}, "notes_on_the_results": {"notes": ["By Löwdin's projections in the DFT code, Au1's d orbitals hold 9.78 electrons, and dxy + dx²−y² − (dxz + dyz)/2 − dz² is −0.03, with z along the axis of Vzz; Au2's d orbitals hold 9.80 electrons, and dxy + dx²−y² − (dxz + dyz)/2 − dz² is −0.04, with z along the axis of Vzz. These counts move charge from anions to cations, so they compare only between sites with like neighbours, and to about 0.03 electron. A positive imbalance makes Vzz more positive, but uneven p orbitals, which aren't counted, often outweigh it.", "The gradient at Au1 and Au2 is less sure than the known error says. Those of linear gold(I) were 11 to 38% too small, and those of square-planar gold(III) up to 1.9 mm/s off, most of all where the measured one is near zero.", "At Mg1, Mg2, Zn1, Zn2, Zn3 and Zn4, a coarser mesh of k-points may change the gradient by up to a quarter, or by 0.04 × 10²¹ V/m² where it is small.", "Where the asymmetry is near 1, Vzz's sign and axis say little."]}, "run_times": {"this_property": ["r²SCAN single point with electric field gradients (14 atoms, 810 k-points): 32 s on 16 vCPUs (Intel Xeon).", "r²SCAN single point with electric field gradients on a coarser k-mesh as a check (14 atoms, 384 k-points): 58 s on 4 vCPUs (Intel Xeon).", "r²SCAN single point (14 atoms, 384 k-points): 26 s on 16 vCPUs (AMD EPYC).", "Together these used 19 vCPU-minutes."]}}